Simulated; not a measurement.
{"formula": "V9Sb7O32", "space_group": "P-1", "property": "refractive index and optical absorption", "method": {"name": "r²SCAN+U by independent particles, moved to HSE06's gap, without excitons, local fields, phonons or spin–orbit coupling", "program": "dft", "known_error": "We have no test on magnets, and in our tests on 54 other crystals with direct gaps over 1.2 eV, it missed the refractive index measured below the gap by 3% on average."}, "notes": ["Spin–orbit coupling, which is left out, may change the gap and this spectrum.", "HSE06 can hold up moments and open a false gap in a compound that is really a metal, as many with one d electron or a mixed valence are.", "The onsets share the error of HSE06's gap. In our tests on seven magnetic oxides of Ti or V, HSE06's gap was 0.9 to 2.2 eV wider than the measured one.", "The remaining notes are on the crystal's structure and ground state.", "In our tests on oxides, the gap in r²SCAN with a U missed measured ones by 0.5 eV on average, and was about as often too wide as too narrow.", "r²SCAN+U can choose the wrong magnetic order, or give one to a crystal that really has none."], "caution": "Some of these results are doubtful; see the notes after them.", "structure": {"cell": {"a": 4.598, "b": 7.681, "c": 15.139, "alpha": 102.49, "beta": 90.28, "gamma": 89.75}, "sites": [["V", "1a", 0, 0, 0], ["V", "2i", -0.0063, 0.7501, 0.2492], ["V", "2i", 0.0075, 0.1253, 0.371], ["V", "2i", 0.4989, 0.5634, 0.6891], ["V", "2i", 0.4991, 0.6874, 0.0626], ["Sb", "1g", 0, 0.5, 0.5], ["Sb", "2i", -0.0007, 0.3794, 0.1229], ["Sb", "2i", 0.4994, 0.9433, 0.8127], ["Sb", "2i", 0.5017, 0.1863, 0.5666], ["O", "2i", 0.1905, 0.6352, 0.6112], ["O", "2i", 0.2021, 0.7573, 0.987], ["O", "2i", 0.189, 0.5118, 0.234], ["O", "2i", 0.1941, 0.8899, 0.3611], ["O", "2i", 0.1937, 0.017, 0.7394], ["O", "2i", 0.2117, 0.3894, 0.8658], ["O", "2i", 0.192, 0.1398, 0.1103], ["O", "2i", 0.2028, 0.2657, 0.4875], ["O", "2i", 0.3006, 0.822, 0.1695], ["O", "2i", 0.3057, 0.7055, 0.8033], ["O", "2i", 0.3076, 0.3242, 0.675], ["O", "2i", 0.3041, 0.9486, 0.5482], ["O", "2i", 0.3028, 0.5793, 0.4243], ["O", "2i", 0.3056, 0.4525, 0.047], ["O", "2i", 0.3104, 0.0788, 0.9259], ["O", "2i", 0.3084, 0.1982, 0.2959]], "relaxed_in": "r²SCAN+U (U = 1 eV on V)", "starting_structure": "a calculated one from the Alexandria database"}, "values": {"refractive_index_at_long_wavelengths": 2.28, "electronic_permittivity": 5.2, "refractive_index_at_589_nm": 1.88, "refractive_index_at_589_nm_by_polarisation": {"at 36° from c": 1.09, "at 37° from a": 2.04, "nearly perpendicular to the ac plane": 2.49}, "birefringence_at_long_wavelengths": 0.175, "birefringence_at_589_nm": 1.403, "abbe_number": null, "onset_of_direct_absorption_at_1_per_μm_eV": 1.53, "onset_above_band_gap_eV": 0.12, "onset_of_direct_absorption_at_10_per_μm_eV": 1.79, "direct_absorption_at_589_nm_per_μm": 7.8, "efficiency_of_an_ideal_solar_cell_0.5_μm_thick_by_direct_absorption_percent": 27.3}, "ground_state": {"method": "r²SCAN+U", "program": "dft", "energy_above_hull_meV_per_atom": 4, "magnetic_order": "antiferromagnetic"}, "notes_on_the_results": {"notes": ["Every transition is moved up by 1.08 eV, which makes the least direct gap 1.53 eV, as in HSE06. The band gap in HSE06 is 1.41 eV, and without phonons nothing is absorbed between the two.", "The transition across r²SCAN+U's least direct gap is forbidden or nearly so: its Kane energy 2|p|²/m is under 0.01 eV. No transition at that point up to 3.0 eV higher has a mean Kane energy of 1 eV.", "Some polarisation reaches 1 per μm at 1.53 eV, and at 1.68 eV all of them do, a spread of 0.15 eV. The first polarisation lies at 36° from c and the last at 28° from b, 70° apart.", "Up to 9 eV, the mean ε₂, smoothed by 0.1 eV, has 5 peaks, of which the lowest in energy and the most prominent are 2.6 at 1.9 eV, 2.3 at 4.3 eV, 3.4 at 5.3 eV and 4.9 at 8.1 eV.", "Light of 589 nm lies above the direct gap, so the index there is the real part of a complex one, which we haven't tested and which can change fast with the wavelength. The mean index doesn't rise from 656 nm to 486, where it is 2.30 and 2.14, so it has no Abbe number.", "The mean indices, the absorption, its onsets and the efficiency are from n and k averaged over the three principal polarisations, whose permittivities are the eigenvalues of the complex tensor. The electronic permittivity is the mean of those eigenvalues in the static limit, and so needn't be the mean index squared. At 589 nm the three polarisations have indices of 1.10, 2.04 and 2.49, and coefficients 4πk/λ of 19, 3.0 and 1.0 per μm. The principal polarisations aren't all linear here, so their indices differ from those of linear ones, which give the birefringence. The onsets that are given for single polarisations are for linear ones, which needn't be these. Where the polarisations differ much, a real film or powder can be far from their mean, depending on its grains' size and orientation.", "Sunlight (AM1.5G) offers 32.6 mA/cm² above the band gap of 1.41 eV, of which a film 500 nm thick on a mirror, with no reflection at its front, absorbs 26.9 by direct transitions. With only the radiative loss of a perfect absorber with that gap, a film's efficiency would be 27.3%. That is as uncertain as the absorption near the edge.", "The shift exceeds the gap that it corrects, so the strength of the absorption near the edge is uncertain. Where that absorption is strong, the index is uncertain too, even at long wavelengths. In a magnet one shift for all transitions is crude, and those within an ion's own shell, which colour many such crystals, are missing. If p, d or f levels of Sb form a band edge, spin–orbit coupling mixes them, which can brighten a weak or forbidden transition, though not one that parity forbids, and can shrink the spread between polarisations."]}, "run_times": {"this_property": ["HSE06 single point with band energies (96 atoms, 4 k-points, bands at 3 k-points, spin-polarised): 2.5 min on 32 vCPUs (AMD EPYC).", "r²SCAN+U single point with independent-particle optics (96 atoms, 40 k-points, 20-point k-mesh for the optics, 747 bands, k·p interpolation between the k-points, spin-polarised): 8.1 min on 16 vCPUs (AMD EPYC).", "r²SCAN+U single point with independent-particle optics (96 atoms, 40 k-points, 1 k-point for the optics, 196 empty bands, spin-polarised): 23 min on 16 vCPUs (AMD EPYC).", "Together these used 9.7 vCPU-hours."]}}